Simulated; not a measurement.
{"formula": "Sr3Ru2O7", "space_group": "Ccce", "property": "barrier to an atom's migration", "of": {"atom": "O", "mechanism": "interstitial", "path": "the easiest"}, "method": {"name": "r²SCAN in a supercell, on paths from nudged elastic bands in the learned potential PET-OMat", "program": "The DFT code, with UPET 0.3.1 and ASE 3.30 for the paths"}, "notes": ["The barrier is the least energy, above the lowest form of one isolated interstitial, at which the hops that were found join into an endless path. The energy to make the interstitial, its binding to other defects, and zero-point motion are left out.", "The potential's own figures, the hops' lengths and the size corrections come from structures that the learned potential PET-OMat relaxed and DFT didn't. The potential was trained on PBE.", "Each energy has its own size correction, for the strain between the defect and its periodic copies, which the potential finds in a cell of 192 atoms.", "The search follows a limited number of forms and hops, and can miss a lower path.", "Fixed settings of the search for hops, unless a run says otherwise: BFGS relaxes the defect's forms to 0.015 eV/Å or for 150 steps, whichever comes first. Each hop is first relaxed halfway along, in up to 5 of the roomiest ways past the atoms in between. Only hops that may bear on a barrier, and a few more, get a band, by one of those ways. Another way gets one only if its middle lies below that band's top, so a lower way can be missed. A band starts with 5 to 9 images between its ends, and has springs of 1 eV/Å² and the improved tangent. FIRE moves it to 0.3 eV/Å or for 25 steps, and then, with its top image climbing and looser limits for the others, to 0.04 eV/Å or for 80 steps. A band that passes a resting place is split there. A top image that hasn't settled is then moved on its own, by BFGS. A hop is given up if its ends relax to other places, if over 0.12 eV/Å is left on its top image, or if an atom jumps over 2.2 Å between images. In a larger cell BFGS relaxes each form and saddle to 0.01 eV/Å or for 110 steps, with a saddle kept from moving along its band. Any band still running 120 minutes into the search is stopped, and so is any relaxation at 180 minutes.", "Fixed settings of DFT's correction of a hop: it takes up to 10 quasi-Newton steps, which start from the potential's force constants and move no atom over 0.2 Å. They end once the next is predicted to change the energy by under 0.02 eV, or 0.06 after the last that is allowed, and that change is added. A saddle whose first forces reach 0.15 eV/Å (rms) is also tested by a step off it, if any step is left.", "The remaining notes are on the crystal's structure and ground state.", "Without a U, r²SCAN can turn an insulating oxide or halide with moments into a metal.", "r²SCAN can give a metal moments that are too large, or that the real one lacks, and can choose the wrong order."], "caution": "Some of these results are doubtful; see the notes after them.", "values": {"barrier_eV": 1.17, "path_crosses_the_crystal": "along a", "hops_calculated_in_DFT": [{"between": "form B and form B", "atoms_move_by_Å": [1.26, 1.26], "saddle_above_the_lowest_form_eV": 1.17}], "neighbours_of_the_atom_that_moves_farthest": {"at_the_limiting_saddle": "1 O at 1.47 Å", "nearest_other_atom_there": "Ru at 2.36 Å"}, "size_correction_in_the_barrier_eV": -0.23, "by_the_learned_potential_alone": {"barrier_eV": 1.08, "energies_along_the_limiting_hop_without_size_correction_eV": [0.65, 0.81, 1.32, 0.83, 0.77, 0.71, 0.66], "limiting_hop_bows_by_Å": 0.3}}, "structure": {"origin_choice": 2, "cell": {"a": 5.531, "b": 20.583, "c": 5.532}, "sites": [["Sr", "4a", 0, 0.25, 0.25], ["Sr", "8f", 0, 0.0644, 0.25], ["Ru", "8f", 0, 0.6531, 0.25], ["O", "4b", 0, 0.25, 0.75], ["O", "8f", 0, 0.5555, 0.25], ["O", "16i", 0.2144, 0.154, 0.0358]], "relaxed_in": "r²SCAN", "starting_structure": "a calculated one from the Materials Project"}, "ground_state": {"method": "r²SCAN", "program": "dft", "energy_above_hull_meV_per_atom": 0, "magnetic_order": "ferromagnetic", "kind_of_order_is_decided_in_this_method": false}, "notes_on_the_results": {"notes": ["The supercell has 96 atoms and repeats every 7.8 Å, with the crystal's lattice held. The interstitial is neutral, since the crystal comes out as a metal. If the real one has a gap, its interstitial may be charged, and have another barrier.", "As the potential relaxes it, without DFT, the interstitial can rest in several forms. Form A is at (0.25, 0.50, 0.00), with 4 Sr at 2.32 Å and 6 O at 2.69 to 3.00 Å. Form B, which is 0.56 eV higher, is at (0.34, 0.03, 0.37), with 1 O at 1.49 Å. Form C, which is 0.61 eV higher, is at (0.39, 0.02, 0.08), with 1 O at 1.49 Å.", "The path also needs 1 other kind of hop, with a lower saddle, which this calculation left to the potential.", "The supercell's net moment is 34.0 μB with the interstitial at rest, and 32.0 at the saddle. Each was started from one pattern of spins, and other states of the spins or orbitals, which weren't searched, could shift the barrier.", "On the potential's interstitial and saddle, r²SCAN found forces of 0.13 eV/Å (rms). Relaxing them in r²SCAN moved atoms by up to 0.06 Å. That took 1 step for the interstitial and 1 step for the saddle.", "Of 15 candidate hops, the potential has a finished band for 4. With no correction for the cell's size, it has the limiting hop's top at 1.32 eV. The lowest hop that this calculation left to the potential is one from form A to form B, of 1.05 Å, with its top at 0.66 eV. Those with no finished band include one from form A to form C, of 1.04 Å, whose roughly relaxed middle lies at 0.37 eV (though its saddle is probably over 0.69).", "No barrier is given for all three directions, since the search in the learned potential found no path in all three directions among the hops of up to 5.3 Å that it screened. It dropped 10 of those, for lying over about 5 eV halfway or for sliding to another resting place. Longer hops, and paths by way of any but the lowest few resting places, weren't tried.", "To the potential this lattice is squeezed, with a mean pressure of 3.4 GPa, which can shift its own values. PET-OMat takes no spins as input, and learned mostly from parallel ones.", "In the supercell the potential has 1.32 eV for the saddle that limits its own easiest path, and on the same structures, with no atom moved, a second potential, MACE-MPA-0, has 1.08 eV.", "The remaining notes are on the crystal's structure and ground state.", "The magnetic order is undecided, since the lowest states are too close to rank with confidence.", "The ground state leaves out spin–orbit coupling, which is strong on Ru, and can change or remove the moments, and with them the order and any gap."]}, "run_times": {"this_property": ["The learned potential PET-OMat, relaxations and nudged elastic bands for an interstitial's hops, then single points of the smaller cell in MACE-MPA-0 (97 atoms, at least 4 paths, minima and saddles relaxed again with 193 atoms): 64 min on 16 vCPUs (AMD EPYC).", "The learned potential PET-OMat, finite-difference Hessian to precondition DFT's steps, 2 runs (97 atoms): 63 s to 1.8 min each on 4 vCPUs (AMD EPYC).", "r²SCAN single point, 4 runs (97 atoms, 50 k-points, spin-polarised): 3.9 to 8.2 min each on 16 vCPUs (AMD EPYC), summing to 23 min.", "Together these used 24 vCPU-hours."]}}